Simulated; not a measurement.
{"formula": "CeThN3H", "space_group": "P3m1", "property": "effective masses", "method": {"name": "r²SCAN without spin–orbit coupling or phonons, as the bare bands' conductivity masses, averaged over each edge's carriers at 300 K", "program": "The DFT code and BoltzTraP2 26.3.1"}, "notes": ["A carrier's mass is the harmonic mean over directions.", "The distance to the next band is the least at one k-point, among the states within 0.1 eV of the edge.", "In reality an actinide's 5f bands are much changed by spin–orbit coupling and by correlation, which are left out, so the figures for any edge that is made of them are only a rough guide.", "Coordinates of k are in the reciprocal axes of the conventional cell.", "The remaining notes are on the crystal's structure and ground state.", "The gap in r²SCAN is typically 20 to 30% too narrow, by our tests."], "caution": "Some of these results are doubtful; see the notes after them.", "values": {"electron_mass_mₑ": 14, "electron_masses_by_direction_mₑ": {"in the ab plane": 39, "along c": 6.0}, "electron_density_of_states_mass_mₑ": 25, "effective_density_of_conduction_states_at_300_K_per_cm3": 3.2e+21, "conduction_bottom_at": "Γ", "distance_to_the_next_conduction_band_eV": 0.11, "hole_mass_mₑ": 1.6, "hole_masses_by_direction_mₑ": {"in the ab plane": 1.1, "along c": 8.6}, "hole_density_of_states_mass_mₑ": 3.4, "effective_density_of_valence_states_at_300_K_per_cm3": 1.6e+20, "valence_top_at": "K", "distance_to_the_next_valence_band_eV": 0.31}, "structure": {"cell": {"a": 3.952, "c": 6.136}, "sites": [["Ce", "1a", 0, 0, 0], ["Th", "1b", "1/3", "2/3", 0.4746], ["N", "1a", 0, 0, 0.3553], ["N", "1b", "1/3", "2/3", 0.0659], ["N", "1c", "2/3", "1/3", 0.6932], ["H", "1c", "2/3", "1/3", 0.8598]], "relaxed_in": "r²SCAN", "starting_structure": "a calculated one, made by putting other elements into a structure from the Materials Project or the Crystallography Open Database and relaxing it with the learned potential PET-OMat"}, "ground_state": {"method": "r²SCAN", "program": "dft", "energy_above_hull_meV_per_atom": 16, "magnetic_order": "none"}, "notes_on_the_results": {"notes": ["With spin–orbit coupling the conduction bottom is at a point near k = (0, 0.22, 0.08), so the electrons' masses may differ from these.", "The gap of these bands, 1.26 eV, is well under HSE06's with spin–orbit coupling, 2.18, so their edges may be other states than the real ones, or have other shapes.", "The conduction band may be cerium's 4f, which r²SCAN misplaces."], "on_the_method": {"known_error": "We have no test on bands as narrow as its electrons', whose masses depend strongly on the functional, and whose real carriers often hop as small polarons."}}, "run_times": {"this_property": ["r²SCAN single point with band energies, 5 runs (6 atoms, 144 k-points): from 9 s (bands at 82 k-points) to 23 s (bands at 292 k-points) on 4 vCPUs, summing to 70 s.", "BoltzTraP2, band interpolation and Boltzmann transport (6 atoms, 8 bands, 440 irreducible k-points): 14 s on 4 vCPUs (Intel Xeon).", "Together these used 5.6 vCPU-minutes."]}}